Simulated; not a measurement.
{"formula": "SrCdGa3", "space_group": "I-4m2", "property": "orbital make-up of the electronic states", "method": {"name": "r²SCAN, with Löwdin's projections of the states", "program": "our DFT code", "known_error": "In our tests on 61 crystals, our DFT code and VASP agreed within 0.05 eV on a centre and 1 point on a share nine times in ten, but another choice of orbitals often changes a share by 10 to 60% of itself, and typically moves a centre by 0.1 eV, or by 0.3 for an early metal's d and 0.7 for a metal's p."}, "notes": ["Our DFT code projects the states on free atoms' orbitals, made orthogonal by Löwdin's method, and our own script averages over energy, so counts and shares are approximate.", "A shell's centre is the mean energy of the middle 80% of its filled states, over all its element's atoms, and its marks are the means around their 10% and 90% points. Its count includes its share of the bonds, so a formally empty shell has one too.", "In our tests against measurement (in arXiv:1505.05245 and arXiv:2007.11150), r²SCAN put the d states of Zn and Cd 1.6 to 3.2 eV too high.", "Energies are from the Fermi level, and states are counted down to −17 eV. A shell may have gaps between its marks, so its centre is a mean and needn't be a level. Weight in a distant band can pull a mark far out, and the centre too.", "Densities of states are of both spins, and are converged to about 5%, except beside narrow peaks and in dips. Those at the Fermi level are averaged over about 0.1 eV, so beside a steep edge they take in its tail.", "The rest of the states lies in shells that aren't named, such as most elements' outer s, or in no orbital, as between the atoms. Most metals' empty p shells aren't projected on, so their neighbours' counts and shares take in part of that weight.", "The empty d shell of Sr is projected on for the shares, and not for the counts.", "The d shell of Sr is wide enough to take in part of the neighbours' states, so its weight at the Fermi level can be too high."], "values": {"filled_shells": {"Cd 4d": {"electrons_per_atom": 9.9, "centre_eV": -9.4, "lower_mark_eV": -9.6, "upper_mark_eV": -9.0}, "Ga 4s": {"electrons_per_atom": 1.2, "centre_eV": -6.6, "lower_mark_eV": -9.7, "upper_mark_eV": -2.5}, "Ga 4p": {"electrons_per_atom": 2.6, "centre_eV": -2.93, "lower_mark_eV": -7.5, "upper_mark_eV": -0.7}}, "states_at_the_fermi_level_per_eV_per_atom": 0.23, "mean_states_per_eV_per_atom_in_ranges_from_the_fermi_level": {"−1.5 to 0 eV": 0.38, "−0.3 to 0 eV": 0.28, "0 to 0.3 eV": 0.22, "0 to 1.5 eV": 0.3}, "shares_at_the_fermi_level_percent": {"Ga 4p": 60, "Sr 4d": 22, "Ga 4s": 7, "Cd 4d": 1, "the rest": 10}, "states_at_the_fermi_level_per_eV_per_atom_of_its_element": {"Sr 4d": 0.25, "Cd 4d": 0.013, "Ga 4s": 0.028, "Ga 4p": 0.23}}, "structure": {"cell": {"a": 4.437, "c": 11.227}, "sites": [["Sr", "2a", 0, 0, 0], ["Cd", "2c", 0, 0.5, 0.25], ["Ga", "2d", 0, 0.5, 0.75], ["Ga", "4e", 0, 0, 0.3883]], "relaxed_in": "r²SCAN", "starting_structure": "a calculated one from the Alexandria database"}, "ground_state": {"method": "r²SCAN", "program": "our DFT code", "energy_above_hull_meV_per_atom": 13, "magnetic_order": "none"}, "notes_on_the_results": {"notes": ["Within 1.5 eV of the Fermi level the density of states, per eV and atom and averaged over about 0.1 eV, is highest (0.58) at the lower end of that range. Within 1.5 eV of the Fermi level it is lowest (0.21) at +0.20 eV."]}, "run_times": {"this_property": ["Our DFT code, r²SCAN single point with density of states, 2 runs (5 atoms, 9×9×9 k-mesh, 16×16×16 k-mesh for the density of states): 79 to 99 s each on 4 vCPUs (Intel Xeon).", "Of these, the runs added for the analysis of the shells (methods run: r²SCAN) used 6.6 vCPU-minutes.", "Of these, the runs added for the analysis of the Fermi level (methods run: r²SCAN) used 5.3 vCPU-minutes.", "A calculation may also rest on runs that weren't added for it."]}}